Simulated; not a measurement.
{"material": "amorphous SiO₂/largely crystalline HfO₂ with an oxide layer of 75% Th and 25% Al", "family": "dipole layers between amorphous silica and largely crystalline hafnia", "design": {"dopant": "Th", "codopant": "Al", "share": 25}, "added_cations_1e14_per_cm2": {"Al": 1.81, "Th": 5.44}, "method": "Learned potentials made this structure. NEP89 quenched the two films, and PET-MAD relaxed them, and then, with every mass set to 25 u, melted the middle of the stack at 5000 K, held it at 3200 K for 4.5 ps, cooled it to 1400 K in 9 ps and then to 100 K, and relaxed it. r²SCAN at 500 eV (PAW, Γ point, dipole correction) then relaxed it for up to 12 steps, towards 0.12 eV/Å. Atoms tagged 0 stayed where the potentials put them, and those tagged 2 moved as one body. The undoped stacks' and crystalline oxides' values were calculated beforehand in the DFT code, with the same PAW files. A threshold shift is the vacuum step of a blank, which is the same stack with a layer of HfO₂, less this stack's.", "check_against_measurements": "This method missed its check: for six elements, differences between mean shifts were 0.32 V off, where 0.25 was allowed and predicting no change gives 0.44. That supports a large change's direction, and not its size. The other quantities are unchecked. Measured with Al alone, in other stacks: +40 mV for each 10¹⁴/cm² (Suarez-Segovia et al., IEEE Electron Device Letters), and +0.12 V for 0.56 nm of its oxide (Zheng et al., IEEE Transactions on Electron Devices, 2022). No measured shift was compared for Th.", "limits": "There is no silicon channel, gate metal or fixed charge, and the layer was put at the interface by hand. The potentials have no explicit long-range electrostatics. PET-MAD's energies favour large dipoles more than r²SCAN's do, so it probably exaggerates differences between layers. The slab's free faces can set its gap. The melt's height is fixed by an assumed volume for each oxide, which the added thickness mostly repeats.", "note": "This is one small glass. Its step scatters from glass to glass by 0.6 to 1.2 V, depending on the layer, so only the mean of many is a prediction. A state's shares are as the DFT code divides it among the atoms, and another division would give other shares.", "zero_of_the_shifts": "The blank only adds HfO₂ to HfO₂, which should shift nothing, yet its vacuum step lies 0.26 ± 0.05 V from that of the stack with no layer, for an unknown cause. So the zero of these shifts is unsure by about that much, and those from the blank were mostly more negative than the measured ones. This layer's mean shift is negative from the blank and positive from the stack with no layer, so the calculation doesn't show which way it moves a threshold.", "threshold_shift_of_all_cells_V": {"mean": -0.252, "standard_error": 0.064, "cells": 127, "mean_from_the_stack_with_no_layer": 0.019}, "r2SCAN": {"vacuum_step_hafnia_less_silica_eV": -0.808, "slab_gap_eV": 3.75, "highest_filled_state_shares": {"Si": 0.0, "O": 0.96, "Hf": 0.04, "Th": 0.0, "Al": 0.0}, "lowest_empty_state_shares": {"Si": 0.0, "O": 0.42, "Hf": 0.49, "Th": 0.09, "Al": 0.0}, "threshold_shift_V": 0.412, "largest_force_left_eV_per_angstrom": 0.081, "dopants": {"Al": {"effective_coordination_number": 3.96, "oxygen_bond_angstrom": 1.756, "share_of_its_oxygens_on_Si": 0.5, "share_of_its_oxygens_on_Hf": 0.5}, "Th": {"effective_coordination_number": 5.47, "oxygen_bond_angstrom": 2.344, "share_of_its_oxygens_on_Si": 0.58, "share_of_its_oxygens_on_Hf": 0.61}}, "Si_O_Si_bridges": 36, "oxygens_on_one_Si": 24, "O_O_bonds": 0}, "structure_from_the_learned_potentials": {"cell_angstrom": [10.5, 10.5, 30.0], "elements": "Si O O Si Si Si Si O O Si Si O Si O O O O O O Si O O Si O O O O Si O Si O Si O O O O O O Si O O O Si O Si O Si Si O Si O Si Si O O Si O O O O O O O Si O Si O O O O O O O O O O Hf O O O O O O Hf Hf O Hf Hf Hf Hf O Hf O O Hf Hf Hf O O O O O O Hf Hf O O O O O O O Hf O O Hf O O O O O Hf O Hf O O O O O O O Hf O Hf O Hf Hf O O O Hf O Hf Hf O O O Th O O Al Th O O Th O Al O O O Th Th Th O O O O", "tags": "11100111110010101000110110011010100010101011100001110010100110110111010111121121121111111211121121112122112111212211122121112212122112112111221111111111111111111111111", "positions_angstrom": [[5.503, 9.997, 16.54], [4.334, 4.883, 10.337], [5.08, 6.637, 19.001], [3.596, 3.694, 6.443], [5.059, 10.08, 8.263], [4.635, 2.049, 13.872], [3.105, 6.08, 14.465], [8.967, 10.094, 11.895], [3.916, 5.64, 13.147], [10.473, 1.978, 12.732], [6.963, 6.134, 8.03], [6.933, 4.547, 8.321], [9.961, 9.575, 10.722], [4.485, 0.013, 5.052], [4.281, 7.31, 11.149], [4.47, 0.942, 7.566], [8.834, 2.134, 12.857], [0.477, 1.61, 7.71], [4.698, 9.013, 7.115], [1.615, 8.083, 6.902], [6.145, 5.542, 12.02], [10.029, 5.785, 9.206], [4.222, 6.594, 6.396], [8.335, 3.961, 10.402], [6.172, 1.379, 14.15], [10.227, 4.294, 7.052], [6.672, 10.283, 8.429], [4.921, 8.8, 11.079], [3.24, 1.196, 13.906], [5.058, 1.201, 6.049], [8.372, 6.485, 11.216], [3.952, 9.093, 5.651], [10.147, 0.168, 9.551], [4.401, 7.62, 5.115], [2.312, 8.982, 5.692], [0.42, 6.954, 6.829], [8.638, 1.921, 16.039], [8.428, 6.353, 7.328], [4.398, 3.469, 9.553], [5.656, 6.439, 7.138], [0.888, 9.172, 11.374], [4.059, 3.789, 7.99], [1.822, 3.148, 10.464], [3.256, 2.432, 10.087], [7.34, 3.321, 9.234], [4.502, 2.638, 5.599], [7.608, 0.792, 7.53], [0.862, 3.185, 7.527], [8.03, 2.126, 8.402], [7.674, 7.75, 10.472], [0.462, 3.204, 13.734], [9.348, 5.344, 10.601], [9.959, 5.845, 7.568], [2.048, 3.235, 6.427], [8.989, 8.51, 9.938], [10.395, 0.1, 7.964], [6.8, 7.126, 9.27], [1.39, 3.783, 8.954], [3.802, 5.15, 5.794], [4.536, 9.548, 9.677], [4.221, 9.672, 12.224], [8.996, 0.065, 7.101], [2.822, 8.507, 18.564], [4.604, 5.798, 11.655], [0.916, 9.347, 7.702], [8.875, 6.94, 14.184], [5.914, 2.829, 9.866], [6.565, 8.662, 11.269], [6.688, 1.162, 6.214], [10.344, 4.998, 11.755], [2.917, 7.122, 7.31], [9.19, 6.608, 15.811], [3.765, 7.469, 21.448], [1.623, 7.157, 16.774], [7.723, 8.041, 13.96], [6.751, 0.255, 24.948], [7.737, 3.426, 19.05], [1.856, 9.641, 15.826], [8.68, 6.031, 23.308], [10.442, 5.796, 19.791], [10.315, 7.754, 13.925], [9.945, 3.991, 22.566], [10.044, 7.931, 17.946], [0.161, 8.165, 15.879], [4.077, 5.038, 17.925], [5.014, 1.013, 17.031], [1.671, 10.228, 19.373], [4.515, 8.624, 19.907], [0.137, 2.355, 21.585], [5.278, 5.832, 23.817], [9.052, 7.483, 21.124], [5.545, 2.363, 22.152], [3.313, 9.962, 20.862], [3.591, 9.423, 23.776], [7.204, 0.078, 20.102], [10.343, 5.955, 21.981], [7.617, 7.61, 22.601], [5.289, 0.025, 19.431], [9.068, 4.418, 17.797], [3.889, 2.107, 20.926], [6.663, 4.833, 24.791], [4.983, 2.992, 12.636], [0.383, 7.532, 23.071], [5.511, 9.874, 23.757], [0.47, 4.017, 18.713], [6.61, 8.467, 20.651], [7.424, 2.698, 22.858], [6.196, 6.103, 22.033], [3.446, 3.184, 17.799], [4.353, 4.476, 20.075], [2.002, 2.494, 22.692], [7.217, 5.229, 19.807], [2.755, 0.566, 22.52], [6.076, 7.902, 23.928], [1.483, 3.446, 20.325], [1.21, 7.17, 18.81], [7.182, 3.825, 15.099], [6.396, 0.287, 22.14], [4.636, 4.118, 22.794], [7.806, 9.357, 18.41], [3.524, 6.563, 24.319], [2.902, 4.015, 21.636], [0.839, 3.197, 16.883], [3.337, 8.29, 16.384], [8.559, 9.289, 23.219], [9.903, 0.823, 22.663], [4.505, 9.621, 15.323], [8.915, 2.418, 24.897], [1.674, 5.339, 14.358], [1.851, 5.657, 22.285], [4.471, 1.309, 23.344], [8.94, 0.242, 17.342], [0.876, 8.51, 20.307], [8.193, 0.947, 23.778], [7.631, 1.444, 18.36], [10.213, 9.362, 21.921], [8.317, 4.074, 23.992], [0.28, 0.358, 18.041], [1.181, 0.774, 20.917], [9.082, 10.278, 20.495], [2.474, 7.69, 23.075], [1.469, 9.621, 22.824], [6.543, 2.208, 16.122], [4.65, 1.934, 19.01], [0.429, 0.614, 13.481], [2.934, 0.877, 18.359], [8.69, 5.405, 13.692], [2.552, 1.674, 16.273], [9.553, 2.921, 19.896], [9.473, 9.766, 15.667], [5.582, 5.699, 20.437], [7.084, 3.772, 12.75], [2.226, 4.207, 11.596], [7.005, 10.403, 16.099], [8.117, 10.242, 13.821], [0.715, 2.171, 11.254], [1.13, 4.61, 12.845], [3.868, 6.008, 15.998], [6.453, 2.28, 20.304], [2.189, 5.37, 18.522], [8.159, 7.302, 19.019], [9.476, 4.068, 15.515], [2.208, 9.657, 13.124], [5.989, 3.481, 17.821], [2.873, 7.696, 14.395], [4.47, 2.832, 15.32], [5.132, 8.747, 17.51]]}, "structure_after_r2SCAN": {"cell_angstrom": [10.5, 10.5, 30.0], "elements": "Si O O Si Si Si Si O O Si Si O Si O O O O O O Si O O Si O O O O Si O Si O Si O O O O O O Si O O O Si O Si O Si Si O Si O Si Si O O Si O O O O O O O Si O Si O O O O O O O O O O Hf O O O O O O Hf Hf O Hf Hf Hf Hf O Hf O O Hf Hf Hf O O O O O O Hf Hf O O O O O O O Hf O O Hf O O O O O Hf O Hf O O O O O O O Hf O Hf O Hf Hf O O O Hf O Hf Hf O O O Th O O Al Th O O Th O Al O O O Th Th Th O O O O", "tags": "11100111110010101000110110011010100010101011100001110010100110110111010111121121121111111211121121112122112111212211122121112212122112112111221111111111111111111111111", "positions_angstrom": [[5.33, 10.066, 16.432], [4.307, 4.905, 10.297], [4.933, 6.685, 18.889], [3.596, 3.694, 6.443], [5.059, 10.08, 8.263], [4.506, 2.117, 13.751], [3.053, 6.122, 14.391], [8.898, 10.158, 11.821], [3.895, 5.676, 13.102], [10.42, 1.996, 12.712], [6.963, 6.134, 8.03], [6.933, 4.547, 8.321], [9.91, 9.587, 10.699], [4.485, 0.013, 5.052], [4.212, 7.342, 11.096], [4.47, 0.942, 7.566], [8.787, 2.202, 12.841], [0.477, 1.61, 7.71], [4.698, 9.013, 7.115], [1.615, 8.083, 6.902], [6.116, 5.631, 11.947], [10.033, 5.791, 9.206], [4.222, 6.594, 6.396], [8.327, 3.972, 10.386], [6.038, 1.438, 14.03], [10.227, 4.294, 7.052], [6.672, 10.283, 8.429], [4.888, 8.817, 11.063], [3.098, 1.285, 13.76], [5.058, 1.201, 6.049], [8.376, 6.511, 11.195], [3.952, 9.093, 5.651], [10.148, 0.183, 9.543], [4.401, 7.62, 5.115], [2.312, 8.982, 5.692], [0.42, 6.954, 6.829], [8.507, 1.942, 15.932], [8.428, 6.353, 7.328], [4.381, 3.473, 9.554], [5.656, 6.439, 7.138], [0.819, 9.149, 11.358], [4.059, 3.789, 7.99], [1.809, 3.146, 10.452], [3.246, 2.423, 10.087], [7.335, 3.321, 9.226], [4.502, 2.638, 5.599], [7.608, 0.792, 7.53], [0.862, 3.185, 7.527], [8.03, 2.126, 8.402], [7.644, 7.761, 10.457], [0.458, 3.198, 13.724], [9.337, 5.356, 10.593], [9.959, 5.845, 7.568], [2.048, 3.235, 6.427], [8.944, 8.532, 9.899], [10.395, 0.1, 7.964], [6.776, 7.116, 9.267], [1.39, 3.783, 8.954], [3.802, 5.15, 5.794], [4.509, 9.571, 9.666], [4.213, 9.697, 12.211], [8.996, 0.065, 7.101], [2.662, 8.566, 18.45], [4.565, 5.84, 11.603], [0.916, 9.347, 7.702], [8.733, 6.971, 14.126], [5.908, 2.844, 9.874], [6.529, 8.671, 11.241], [6.688, 1.162, 6.214], [10.308, 4.986, 11.756], [2.917, 7.122, 7.31], [9.007, 6.662, 15.759], [3.574, 7.528, 21.319], [1.479, 7.196, 16.674], [7.611, 8.089, 13.864], [6.558, 0.308, 24.817], [7.56, 3.481, 18.938], [1.688, 9.66, 15.696], [8.488, 6.085, 23.176], [10.263, 5.862, 19.668], [10.194, 7.745, 13.869], [9.752, 4.044, 22.435], [9.902, 8.016, 17.844], [0.014, 8.222, 15.792], [3.907, 5.091, 17.829], [4.871, 1.078, 16.938], [1.512, 10.293, 19.251], [4.348, 8.678, 19.787], [-0.051, 2.405, 21.467], [5.085, 5.885, 23.686], [8.859, 7.536, 20.995], [5.345, 2.42, 22.022], [3.137, 10.025, 20.728], [3.398, 9.476, 23.644], [7.015, 0.139, 19.973], [10.146, 6.011, 21.86], [7.424, 7.663, 22.47], [5.112, 0.073, 19.307], [8.885, 4.472, 17.685], [3.698, 2.161, 20.805], [6.47, 4.886, 24.66], [4.868, 3.079, 12.534], [0.19, 7.586, 22.94], [5.318, 9.927, 23.626], [0.286, 4.085, 18.623], [6.432, 8.516, 20.518], [7.232, 2.751, 22.727], [6.001, 6.161, 21.907], [3.293, 3.238, 17.655], [4.179, 4.519, 19.961], [1.81, 2.548, 22.561], [7.052, 5.275, 19.713], [2.562, 0.62, 22.389], [5.883, 7.955, 23.796], [1.31, 3.483, 20.199], [1.053, 7.226, 18.705], [7.068, 3.854, 15.003], [6.203, 0.34, 22.009], [4.444, 4.172, 22.663], [7.626, 9.403, 18.285], [3.331, 6.616, 24.188], [2.706, 4.066, 21.519], [0.67, 3.283, 16.785], [3.188, 8.34, 16.288], [8.366, 9.342, 23.088], [9.71, 0.876, 22.532], [4.286, 9.74, 15.238], [8.722, 2.472, 24.766], [1.634, 5.366, 14.299], [1.658, 5.711, 22.154], [4.278, 1.362, 23.213], [8.793, 0.289, 17.254], [0.707, 8.573, 20.186], [8.0, 1.001, 23.647], [7.466, 1.503, 18.236], [10.026, 9.42, 21.782], [8.124, 4.128, 23.861], [0.147, 0.45, 17.898], [0.988, 0.823, 20.788], [8.903, 10.351, 20.348], [2.281, 7.744, 22.944], [1.276, 9.675, 22.692], [6.392, 2.254, 16.022], [4.461, 1.988, 18.888], [0.328, 0.621, 13.455], [2.768, 0.925, 18.214], [8.574, 5.431, 13.637], [2.361, 1.747, 16.146], [9.369, 2.982, 19.786], [9.303, 9.802, 15.59], [5.416, 5.732, 20.318], [6.982, 3.818, 12.67], [2.208, 4.219, 11.569], [6.833, 10.458, 15.987], [8.004, 10.307, 13.738], [0.683, 2.184, 11.243], [1.109, 4.602, 12.812], [3.769, 6.072, 15.934], [6.276, 2.323, 20.179], [2.022, 5.422, 18.427], [7.982, 7.348, 18.855], [9.34, 4.077, 15.428], [2.164, 9.698, 13.069], [5.833, 3.541, 17.704], [2.805, 7.728, 14.296], [4.332, 2.873, 15.208], [4.977, 8.8, 17.388]]}, "run_times": ["melt and quench of 2 cells with the learned potential PET-MAD, 64 runs (167 atoms): 3,600 to 5,682 s each on 4 vCPUs (AMD EPYC).", "r²SCAN relaxation, 127 runs (167 atoms): 162 to 1,112 s each on 16 vCPUs (AMD EPYC, Intel Xeon).", "HSE06 single point, 4 runs (167 atoms): 688 to 862 s each on 16 vCPUs (AMD EPYC, Intel Xeon)."]}